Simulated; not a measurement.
{"material": "amorphous SiO₂/largely crystalline HfO₂ with an oxide layer of 75% Te and 25% Dy", "family": "dipole layers between amorphous silica and largely crystalline hafnia", "design": {"dopant": "Te", "codopant": "Dy", "share": 25}, "added_cations_1e14_per_cm2": {"Dy": 1.81, "Te": 5.44}, "method": "Learned potentials made this structure. NEP89 quenched the two films, and PET-MAD relaxed them, and then, with every mass set to 25 u, melted the middle of the stack at 5000 K, held it at 3200 K for 4.5 ps, cooled it to 1400 K in 9 ps and then to 100 K, and relaxed it. r²SCAN in our DFT code at 500 eV (PAW, Γ point, dipole correction) then relaxed it for up to 12 steps, towards 0.12 eV/Å. Atoms tagged 0 stayed where the potentials put them, and those tagged 2 moved as one body. The undoped stacks' and crystalline oxides' values were calculated beforehand in our DFT code, with the same PAW files. A threshold shift is the vacuum step of a blank, which is the same stack with a layer of HfO₂, less this stack's. The learned potential is poor for open 4f shells, so it melted Y in place of Dy, and only the DFT relaxation tells the two apart. There Dy is trivalent, with its 4f electrons held in the core, so their levels are left out of the gap.", "check_against_measurements": "This method missed its check: for six elements, differences between mean shifts were 0.32 V off, where 0.25 was allowed and predicting no change gives 0.44. That supports a large change's direction, and not its size. The other quantities are unchecked. Measured with Dy alone, in other stacks: about −0.25 V from a 1 nm cap, of which an unknown share reached the interface (Van Elshocht et al., Journal of Vacuum Science and Technology B 27, 209, 2009). No measured shift was compared for Te.", "limits": "There is no silicon channel, gate metal or fixed charge, and the layer was put at the interface by hand. The potentials have no explicit long-range electrostatics. PET-MAD's energies favour large dipoles more than r²SCAN's do, so it probably exaggerates differences between layers. The slab's free faces can set its gap. The melt's height is fixed by an assumed volume for each oxide, which the added thickness mostly repeats.", "note": "This is one small glass. Its step scatters from glass to glass by 0.6 to 1.2 V, depending on the layer, so only the mean of many is a prediction. A state's shares are as our DFT code divides it among the atoms, and another division would give other shares.", "caution": "Some of these results are doubtful; see the notes after them.", "zero_of_the_shifts": "The blank only adds HfO₂ to HfO₂, which should shift nothing, yet its vacuum step lies 0.26 ± 0.05 V from that of the stack with no layer, for an unknown cause. So the zero of these shifts is unsure by about that much, and those from the blank were mostly more negative than the measured ones.", "threshold_shift_of_all_cells_V": {"mean": -0.775, "standard_error": 0.076, "cells": 127, "mean_from_the_stack_with_no_layer": -0.503}, "r2SCAN": {"vacuum_step_hafnia_less_silica_eV": -2.637, "slab_gap_eV": 1.545, "highest_filled_state_shares": {"O": 0.93, "Si": 0.07, "Hf": 0.0, "Dy": 0.0, "Te": 0.0}, "lowest_empty_state_shares": {"O": 0.48, "Si": 0.01, "Hf": 0.08, "Dy": 0.0, "Te": 0.43}, "threshold_shift_V": 0.783, "largest_force_left_eV_per_angstrom": 0.185, "dopants": {"Dy": {"effective_coordination_number": 5.53, "oxygen_bond_angstrom": 2.279, "share_of_its_oxygens_on_Si": 0.25, "share_of_its_oxygens_on_Hf": 0.67}, "Te": {"effective_coordination_number": 3.7, "oxygen_bond_angstrom": 1.974, "share_of_its_oxygens_on_Si": 0.16, "share_of_its_oxygens_on_Hf": 0.58}}, "Si_O_Si_bridges": 44, "oxygens_on_one_Si": 8, "O_O_bonds": 0}, "structure_from_the_learned_potentials": {"cell_angstrom": [10.5, 10.5, 30.0], "elements": "O O O O O O O O O O Si O O Si O Si O Si Si Si O O Si O Si Si O O O O O O O O O Si Si Si Si O O O O Si Si Si Si O O O O O O Si O Si Si Si O Si Si O O O Si O O O O O O O Hf O O Hf O O O Hf Hf O Hf O Hf Hf Hf Hf O Hf O O Hf O O O Hf Hf Hf O O O O O O O O O O O O Hf Hf O Hf Hf O O O Hf O O Hf O O O O O Hf O O O O O O Hf O O Hf O O O O Hf O O O Dy O O O Te O O O Te O O O Te Dy Te O O O Te Te", "tags": "00000010100110011001011100111000000101111111001101010010101110101011111111121122221111221121212211222221111222121122121111112121212212212211222211111111111111111111111", "positions_angstrom": [[5.554, 1.892, 6.289], [6.562, 4.452, 5.78], [10.26, 9.547, 7.726], [0.335, 1.472, 8.845], [4.855, 10.169, 7.653], [3.696, 0.195, 5.312], [9.941, 4.333, 11.452], [0.95, 10.071, 5.399], [10.487, 6.388, 13.111], [6.982, 8.707, 7.754], [5.445, 3.518, 6.583], [4.584, 9.602, 13.26], [4.879, 1.282, 11.302], [2.313, 3.588, 6.216], [0.058, 5.784, 7.991], [3.184, 7.511, 9.274], [1.463, 3.536, 14.046], [0.138, 5.9, 6.377], [1.889, 1.726, 8.448], [4.631, 6.075, 13.684], [4.656, 7.613, 8.558], [1.79, 7.798, 8.416], [3.325, 8.631, 13.517], [8.164, 3.827, 9.595], [2.177, 0.62, 5.772], [10.296, 10.442, 9.054], [7.416, 3.884, 12.027], [2.458, 0.484, 11.771], [9.114, 1.885, 11.528], [8.821, 9.131, 5.695], [3.919, 3.954, 6.125], [5.776, 3.847, 8.173], [0.394, 7.495, 6.027], [2.238, 0.575, 7.381], [6.264, 9.827, 5.513], [6.109, 0.566, 10.474], [7.304, 8.705, 6.14], [3.348, 1.691, 11.199], [1.035, 6.476, 9.109], [4.7, 0.058, 15.804], [8.992, 10.304, 10.019], [6.273, 5.542, 10.195], [3.156, 8.593, 10.507], [3.075, 3.329, 13.717], [7.601, 5.665, 6.223], [6.919, 4.729, 8.977], [8.649, 0.318, 11.539], [7.053, 0.24, 11.815], [7.612, 5.646, 7.845], [2.572, 6.003, 9.654], [9.173, 5.46, 5.776], [9.222, 9.927, 12.808], [2.057, 3.175, 7.764], [10.387, 9.056, 6.183], [0.875, 9.756, 10.125], [5.102, 0.3, 6.169], [6.949, 5.404, 11.662], [5.566, 8.991, 8.519], [3.658, 2.121, 14.633], [2.018, 9.532, 11.207], [8.666, 3.372, 11.079], [7.103, 7.134, 5.686], [5.787, 5.804, 12.643], [1.957, 2.213, 5.35], [9.878, 5.944, 11.696], [1.336, 4.87, 5.866], [5.713, 9.531, 10.018], [8.273, 6.358, 11.714], [3.145, 2.998, 12.147], [0.117, 6.68, 10.434], [2.898, 1.851, 9.679], [6.779, 1.453, 9.397], [5.57, 8.455, 16.048], [4.669, 3.511, 17.239], [8.356, 1.604, 21.055], [1.323, 7.21, 23.155], [2.912, 8.554, 15.062], [8.332, 6.464, 21.082], [8.323, 5.845, 24.631], [10.073, 4.545, 24.26], [4.825, 1.961, 23.158], [4.825, 5.842, 24.627], [10.105, 5.747, 20.534], [10.196, 2.427, 16.208], [4.953, 3.163, 19.394], [4.788, 8.088, 19.087], [6.571, 9.794, 24.257], [6.576, 4.549, 24.258], [6.853, 9.779, 14.663], [6.67, 0.47, 20.55], [6.572, 8.322, 22.865], [10.128, 6.993, 18.983], [1.322, 1.96, 23.159], [1.313, 7.003, 21.02], [1.322, 8.65, 24.68], [8.321, 0.592, 24.635], [1.318, 8.213, 19.287], [9.939, 0.33, 20.531], [10.071, 9.796, 24.258], [3.074, 3.071, 22.874], [10.073, 3.072, 22.872], [8.32, 8.651, 24.677], [4.826, 3.402, 24.685], [6.654, 4.215, 19.293], [10.35, 1.315, 18.732], [4.715, 6.997, 20.917], [4.761, 4.47, 20.966], [4.82, 0.592, 24.63], [10.073, 8.321, 22.868], [3.073, 8.323, 22.868], [3.533, 1.56, 18.839], [8.322, 7.21, 23.153], [3.082, 5.594, 20.621], [3.252, 4.353, 19.013], [4.822, 7.21, 23.153], [3.074, 4.545, 24.26], [1.176, 1.806, 20.908], [1.324, 5.841, 24.628], [6.357, 1.52, 18.765], [6.486, 5.715, 20.542], [5.033, 9.72, 20.485], [2.815, 6.763, 18.904], [3.634, 1.764, 16.711], [1.211, 9.759, 20.616], [8.324, 3.402, 24.685], [8.281, 9.73, 20.074], [10.07, 5.793, 22.673], [5.973, 9.195, 17.875], [8.323, 1.959, 23.16], [1.355, 4.467, 20.806], [1.322, 3.399, 24.688], [3.065, 0.544, 22.674], [4.666, 6.993, 17.29], [3.073, 5.794, 22.674], [10.069, 0.543, 22.675], [3.25, 0.27, 20.374], [4.822, 8.65, 24.681], [6.57, 0.544, 22.674], [3.473, 5.327, 17.244], [4.905, 1.723, 20.995], [1.32, 0.591, 24.632], [6.575, 5.794, 22.67], [6.576, 3.072, 22.871], [3.071, 9.797, 24.258], [2.238, 3.459, 16.654], [0.035, 9.318, 18.106], [1.971, 0.701, 16.887], [1.103, 7.384, 14.612], [8.329, 0.269, 17.252], [7.56, 7.938, 16.05], [1.861, 8.843, 12.715], [0.948, 3.078, 19.436], [3.508, 7.056, 13.04], [9.924, 8.688, 15.117], [9.758, 3.956, 19.559], [8.358, 8.546, 14.101], [6.498, 1.92, 15.763], [1.888, 5.899, 16.11], [6.658, 7.159, 19.196], [0.673, 4.015, 15.719], [8.22, 8.432, 18.16], [5.531, 0.658, 14.153], [3.069, 9.304, 18.962], [5.312, 6.844, 14.883], [3.879, 4.687, 14.125], [7.568, 2.002, 17.288], [0.098, 0.41, 16.872]]}, "structure_after_r2SCAN": {"cell_angstrom": [10.5, 10.5, 30.0], "elements": "O O O O O O O O O O Si O O Si O Si O Si Si Si O O Si O Si Si O O O O O O O O O Si Si Si Si O O O O Si Si Si Si O O O O O O Si O Si Si Si O Si Si O O O Si O O O O O O O Hf O O Hf O O O Hf Hf O Hf O Hf Hf Hf Hf O Hf O O Hf O O O Hf Hf Hf O O O O O O O O O O O O Hf Hf O Hf Hf O O O Hf O O Hf O O O O O Hf O O O O O O Hf O O Hf O O O O Hf O O O Dy O O O Te O O O Te O O O Te Dy Te O O O Te Te", "tags": "00000010100110011001011100111000000101111111001101010010101110101011111111121122221111221121212211222221111222121122121111112121212212212211222211111111111111111111111", "positions_angstrom": [[5.554, 1.892, 6.289], [6.562, 4.452, 5.78], [10.26, 9.547, 7.726], [0.335, 1.472, 8.845], [4.855, 10.169, 7.653], [3.696, 0.195, 5.312], [10.041, 4.32, 11.332], [0.95, 10.071, 5.399], [10.606, 6.347, 13.053], [6.982, 8.707, 7.754], [5.445, 3.518, 6.583], [4.811, 9.532, 13.325], [4.906, 1.334, 11.289], [2.313, 3.588, 6.216], [0.058, 5.784, 7.991], [3.171, 7.549, 9.248], [1.242, 3.585, 13.779], [0.138, 5.9, 6.377], [1.889, 1.726, 8.448], [4.667, 6.022, 13.539], [4.656, 7.613, 8.558], [1.769, 7.832, 8.404], [3.524, 8.55, 13.287], [8.224, 3.856, 9.523], [2.177, 0.62, 5.772], [10.296, 10.442, 9.054], [7.576, 3.7, 11.975], [2.521, 0.533, 11.803], [9.293, 1.843, 11.38], [8.821, 9.131, 5.695], [3.919, 3.954, 6.125], [5.776, 3.847, 8.173], [0.394, 7.495, 6.027], [2.238, 0.575, 7.381], [6.264, 9.827, 5.513], [6.147, 0.625, 10.435], [7.304, 8.705, 6.14], [3.38, 1.748, 11.161], [1.007, 6.518, 9.105], [4.521, 0.297, 15.624], [8.977, 10.231, 9.972], [6.316, 5.466, 10.274], [3.195, 8.714, 10.409], [2.865, 3.492, 13.524], [7.601, 5.665, 6.223], [6.919, 4.729, 8.977], [8.677, 0.335, 11.457], [7.091, 0.315, 11.793], [7.612, 5.646, 7.845], [2.534, 6.068, 9.69], [9.173, 5.46, 5.776], [9.248, 9.97, 12.746], [2.057, 3.175, 7.764], [10.387, 9.056, 6.183], [0.875, 9.813, 10.154], [5.102, 0.3, 6.169], [7.007, 5.197, 11.721], [5.566, 8.991, 8.519], [3.478, 2.326, 14.451], [2.074, 9.615, 11.154], [8.792, 3.318, 10.945], [7.103, 7.134, 5.686], [5.824, 5.266, 12.78], [1.957, 2.213, 5.35], [9.907, 5.91, 11.664], [1.336, 4.87, 5.866], [5.741, 9.579, 10.004], [8.283, 6.22, 11.862], [3.11, 3.131, 11.978], [0.051, 6.738, 10.407], [2.932, 1.788, 9.643], [6.854, 1.518, 9.41], [5.219, 8.543, 15.765], [4.383, 3.654, 16.978], [8.016, 1.823, 20.788], [0.975, 7.416, 22.89], [3.109, 8.377, 14.848], [7.989, 6.673, 20.821], [7.975, 6.05, 24.366], [9.726, 4.751, 23.995], [4.478, 2.167, 22.893], [4.478, 6.047, 24.362], [9.762, 5.97, 20.262], [9.931, 2.694, 16.07], [4.603, 3.389, 19.138], [4.425, 8.314, 18.818], [6.224, 9.999, 23.992], [6.228, 4.754, 23.993], [6.96, 10.203, 14.656], [6.328, 0.684, 20.286], [6.224, 8.527, 22.6], [9.777, 7.239, 18.743], [0.974, 2.165, 22.894], [0.956, 7.227, 20.767], [0.974, 8.856, 24.415], [7.973, 0.798, 24.37], [0.973, 8.46, 19.049], [9.592, 0.543, 20.253], [9.723, 10.001, 23.993], [2.726, 3.276, 22.609], [9.726, 3.277, 22.607], [7.972, 8.856, 24.412], [4.479, 3.607, 24.42], [6.316, 4.433, 19.035], [10.062, 1.573, 18.494], [4.374, 7.227, 20.67], [4.399, 4.692, 20.7], [4.472, 0.798, 24.365], [9.726, 8.526, 22.603], [2.725, 8.528, 22.603], [3.147, 1.812, 18.607], [7.975, 7.415, 22.888], [2.739, 5.85, 20.334], [2.955, 4.642, 18.698], [4.474, 7.415, 22.888], [2.726, 4.751, 23.995], [0.838, 2.049, 20.638], [0.976, 6.046, 24.364], [5.992, 1.752, 18.505], [6.141, 5.936, 20.279], [4.696, 9.95, 20.208], [2.481, 7.063, 18.676], [3.3, 1.917, 16.452], [0.861, 9.983, 20.4], [7.976, 3.608, 24.42], [7.922, 9.941, 19.852], [9.723, 5.998, 22.408], [5.623, 9.359, 17.576], [7.976, 2.164, 22.895], [1.033, 4.695, 20.514], [0.975, 3.605, 24.423], [2.718, 0.749, 22.409], [4.316, 7.177, 17.04], [2.725, 6.0, 22.409], [9.721, 0.749, 22.41], [2.904, 0.507, 20.125], [4.475, 8.855, 24.416], [6.222, 0.749, 22.409], [3.208, 5.456, 16.883], [4.561, 1.947, 20.743], [0.972, 0.796, 24.367], [6.227, 5.999, 22.405], [6.228, 3.278, 22.606], [2.724, 10.002, 23.993], [1.945, 3.658, 16.35], [-0.334, 9.611, 17.918], [1.625, 0.85, 16.571], [0.982, 7.662, 14.429], [8.017, 0.596, 17.169], [7.279, 8.132, 15.839], [2.002, 8.821, 12.628], [0.612, 3.308, 19.152], [3.917, 7.122, 12.612], [9.709, 8.746, 15.035], [9.428, 4.18, 19.295], [8.146, 8.757, 13.993], [6.351, 2.2, 15.489], [1.537, 6.091, 15.91], [6.306, 7.38, 18.955], [0.396, 4.218, 15.366], [7.868, 8.639, 17.92], [5.524, 0.867, 14.068], [2.712, 9.57, 18.714], [5.316, 6.766, 14.771], [3.532, 4.916, 14.014], [7.261, 2.312, 17.117], [-0.269, 0.671, 16.633]]}, "notes_on_the_results": {"known_limit": "Where our DFT code holds a lanthanide's 4f shell in the core, it uses pslibrary's PAW files with an added f projector. That projector was set by agreement with VASP, so a repeat in VASP isn't wholly independent. "}, "run_times": ["melt and quench of 2 cells with the learned potential PET-MAD, 64 runs (167 atoms): 2,079 to 9,464 s each on 4 vCPUs (AMD EPYC, Intel Xeon).", "r²SCAN relaxation in our DFT code, 127 runs (167 atoms): 166 to 764 s each on 16 vCPUs (AMD EPYC, Intel Xeon).", "HSE06 single point in our DFT code, 4 runs (167 atoms): 463 to 773 s each on 16 vCPUs (AMD EPYC)."]}